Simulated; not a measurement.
{"formula": "NaH3Se2O6", "space_group": "P2_1/c", "property": "an insulator's gap by GW with its levels iterated, and r²SCAN's screening held", "method": {"name": "evGW₀, starting from the crystal as relaxed in r²SCAN", "program": "VASP 6.6.1; our DFT code", "as_run": ["evGW₀, by VASP on top of our DFT code's G₀W₀, on the structure that r²SCAN relaxed in our DFT code, without spin–orbit coupling or phonons. The levels in G are iterated, while the orbitals and the screening stay r²SCAN's."], "by_quantity": ["band gap, least direct gap: evGW₀"], "in_general": "The quasiparticle levels are put back into the Green's function until they reproduce themselves, while the orbitals and the screening stay r²SCAN's. That suits s and p semiconductors, and fails where r²SCAN's bands are poor. Spin–orbit coupling and phonons are left out. On nine simple solids it missed measured gaps, with phonons' effect removed, by 0.1 eV on average and 0.4 at worst. Our DFT code calculates the first step and VASP the further cycles. Our own scripts extrapolate the first step in plane waves and k-points, add the cycles' change, and interpolate onto denser bands.", "caveats": ["In the real crystal, each H lies in one of two places at random. Here a third of them lie midway between those places, and the rest in one of them."]}, "notes": ["evGW₀, by VASP on top of our DFT code's G₀W₀, on the structure that r²SCAN relaxed in our DFT code, without spin–orbit coupling or phonons. The levels in G are iterated, while the orbitals and the screening stay r²SCAN's."], "values": {"band_gap_by_evGW₀_in_eV": 7.69, "least_direct_gap_by_evGW₀_in_eV": 7.85}, "structure": {"cell": {"a": 5.804, "b": 4.853, "c": 11.564, "beta": 118.19}, "sites": [["Na", "2a", 0, 0, 0], ["H", "2b", 0.5, 0, 0], ["H", "4e", 0.2774, 0.0424, 0.6653], ["Se", "4e", 0.3274, 0.6195, 0.832], ["O", "4e", 0.1463, 0.7089, 0.1936], ["O", "4e", 0.332, 0.6741, 0.4531], ["O", "4e", 0.3519, 0.2099, 0.6415]], "relaxed_in": "r²SCAN", "starting_structure": "a calculated one from the Materials Cloud three-dimensional crystals database, as copied in the data set Massive Atomic Diversity"}, "notes_on_the_results": {"notes": ["Band gap by evGW₀: 7.69 eV, indirect, from the zone-boundary point k = (0, 0.5, 0.5) to a point near k = (0.5, 0.2, 0). The least direct gap is 7.85 eV, at a point near k = (0.5, 0.24, 0). Here k is in the reciprocal axes of the conventional cell.", "Between the two edge states r²SCAN gives a gap of 4.75 eV, one step of GW from it gives 7.34 and evGW₀ gives 7.69.", "One step keeps only the share Z of the correction, 0.79 at the top and 0.83 at the bottom, and iterating the levels restores part of the rest.", "Convergence: the first step is our DFT code's, extrapolated in its k-mesh and basis, with a remainder that is fitted to higher cutoffs in small cells. What the cycles add to it is VASP's, on 8 k-points with the screening cut off at 100 eV. The numerical error is about ±0.10 eV, its largest part from the first step's extrapolations."], "on_the_method": {"caveats": ["The numerical error is about ±0.10 eV, its largest part from the first step's extrapolations."], "uncertainty_of_the_calculation": {"band gap": "0.1 eV"}}}, "run_times": {"this_calculation": ["Our DFT code, G₀W₀@r²SCAN quasiparticle energies with their ground state, 4 runs (24 atoms): from 14 s (2 k-points, 732 bands, 100 eV screening cutoff) to 44 s (2 k-points, 1,462 bands, 165 eV screening cutoff) on 4 vCPUs (AMD EPYC), summing to 1.9 min.", "Our DFT code, G₀W₀@r²SCAN quasiparticle energies with their ground state, 2 runs (24 atoms): 15 s (18 k-points, 732 bands, 100 eV screening cutoff) and 29 s (2 k-points, 2,813 bands, 260 eV screening cutoff) on 16 vCPUs (AMD EPYC).", "Our DFT code, r²SCAN single point with band energies (24 atoms, 36 k-points, bands at 7 k-points): 10 s on 4 vCPUs (AMD EPYC)."]}}